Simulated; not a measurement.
{"formula": "C10H8HgI2N2S2", "space_group": "C2/c", "property": "relaxed structure and formation energy", "method": {"name": "r²SCAN+rVV10", "program": "dft", "known_error": "On molecular and organic crystals with hydrogen in our tests, none with a Hubbard U, it put 14 formation energies 0.1 eV per atom below their measured enthalpies, and made volumes 5% too small, on average. Its competing phases and elements may have used any of our builds. Put on one zero, their energies agreed within 0.13 meV per atom in nine of ten, but about one magnetic run in fifty ended in another state."}, "notes": ["A learned potential took the relaxation's first steps, and DFT finished it. No distortion of lower symmetry was looked for, except any that an order of spins or orbitals brings, so the crystal may be unstable against one.", "The values with spin–orbit coupling rest on a further run, with no atom moved. All the others leave it out.", "The hull is built from a list of measured and predicted phases of these elements, in the same method. Most of those were relaxed by a learned potential and then loosely by DFT, which in a few left the potential's cell as it was.", "The formation energy leaves out zero-point energy, which matters with so much hydrogen.", "An organic compound can lie far above the hull and still keep, since its bonds change only over high barriers.", "The groups are judged by their atoms' distances, and leave out bonds to metals.", "A label such as H1 counts that element's sites, in the structure's order.", "Our list of phases has no other structure of this formula, so none was compared.", "The gap in r²SCAN+rVV10 is typically 20 to 30% too narrow, by our tests.", "With spin–orbit coupling a gap in r²SCAN+rVV10 is usually too narrow, so it needn't be nearer the real one than the gap without."], "structure": {"cell": {"a": 14.015, "b": 10.033, "c": 10.945, "beta": 94.83}, "sites": [["N", "8f", 0.0247, 0.1817, 0.4146], ["H", "8f", 0.0978, 0.3113, 0.8633], ["H", "8f", 0.1082, 0.1406, 0.0266], ["H", "8f", 0.1595, 0.2357, 0.3691], ["H", "8f", 0.1814, 0.4144, 0.5256], ["Hg", "4e", 0, 0.0165, 0.25], ["C", "8f", 0.0392, 0.2991, 0.9207], ["C", "8f", 0.0427, 0.3776, 0.5942], ["C", "8f", 0.045, 0.2032, 0.0119], ["C", "8f", 0.1038, 0.2566, 0.4298], ["C", "8f", 0.116, 0.356, 0.5174], ["S", "8f", 0.0608, 0.5044, 0.706], ["I", "8f", 0.1844, 0.048, 0.733]], "relaxed_in": "r²SCAN+rVV10", "before_relaxation": {"source": "a measured one from the Crystallography Open Database", "space_group": "C2/c", "cell": {"a": 13.953, "b": 10.288, "c": 10.967, "beta": 94.45}, "sites": [["N", "8f", 0.0225, 0.1864, 0.4102], ["H", "8f", 0.0918, 0.3113, 0.8713], ["H", "8f", 0.1037, 0.1569, 0.0253], ["H", "8f", 0.1535, 0.2435, 0.3758], ["H", "8f", 0.1726, 0.404, 0.5243], ["Hg", "4e", 0, 0.0247, 0.25], ["C", "8f", 0.0408, 0.2998, 0.9228], ["C", "8f", 0.042, 0.3754, 0.5928], ["C", "8f", 0.0469, 0.2078, 0.0148], ["C", "8f", 0.1029, 0.2587, 0.4272], ["C", "8f", 0.1152, 0.354, 0.5159], ["S", "8f", 0.061, 0.4981, 0.7053], ["I", "8f", 0.1809, 0.0476, 0.7313]]}}, "values": {"formation_energy_eV_per_atom": -0.008, "energy_above_hull_meV_per_atom": 251, "cohesive_energy_eV_per_atom": 4.61, "band_gap_eV": 3.23, "gap_is_direct": false, "least_direct_gap_eV": 3.24, "density_g_per_cm3": 2.92, "volume_Å3_per_atom": 15.33, "magnetic_order": "none", "formation_energy_with_spin_orbit_eV_per_atom": -0.007, "band_gap_with_spin_orbit_eV": 3.08, "least_direct_gap_with_spin_orbit_eV": 3.11, "covalent_groups_of_non_metals_per_formula_unit": {"C10H8N2S2": 1}, "dimensions_of_bonding": 1, "is_polar": false, "nearest_neighbours_Å": {"H–C": 1.08, "N–C": 1.33, "C–C": 1.38, "C–S": 1.77, "N–Hg": 2.45, "Hg–I": 2.69}, "neighbours": {"N": "2 C at 1.33 and 1.34 Å (118° apart) and 1 Hg at 2.45 Å", "H1, H2, H3 and H4": "1 C at 1.08 to 1.09 Å", "Hg": "2 N at 2.45 Å and 2 I at 2.69 Å [HgN₂I₂, with angles of 95, 98, 101 and 152°]", "C1 and C5": "1 H at 1.08 Å and 2 C at 1.38 to 1.40 Å (C–C–C 118°)", "C2": "2 C at 1.39 and 1.40 Å (119° apart) and 1 S at 1.77 Å", "C3 and C4": "1 H at 1.09 Å, 1 N at 1.33 to 1.34 Å and 1 C at 1.38 Å (N–C–C 123°)", "S": "1 C at 1.77 Å and 1 S at 2.03 Å (C–S–S 105°)", "I": "1 Hg at 2.69 Å"}, "lowest_mixture_of_other_formulas": [{"formula": "NH4I", "space_group": "P4/nmm", "share_of_atoms": 0.48, "formation_energy_eV_per_atom": -0.499, "structure_is_from": "the Materials Project"}, {"formula": "C", "share_of_atoms": 0.4}, {"formula": "HgS", "space_group": "P3_221", "share_of_atoms": 0.08, "formation_energy_eV_per_atom": -0.242, "structure_is_from": "the Materials Project"}, {"formula": "S", "share_of_atoms": 0.04}], "energy_above_that_mixture_meV_per_atom": 251}, "measured": ["Measured at 173 K: a = 13.953 Å, b = 10.288 Å, c = 10.967 Å and β = 94.45° (CrystEngComm, 2017; COD 7227751). The relaxed volume is 2.3% smaller. In the measured cell, the relaxed fractional coordinates put every atom but H within 0.09 Å of its measured place, and every H within 0.18 Å. A measured place of H is often rough, above all where it was found with X-rays, which hardly see H and put it too near the atom that it is bonded to."], "notes_on_the_results": {"notes": ["The strongest bonds, judged by their lengths, form chains, and the shortest contact between those is H–H at 2.85 Å. Between atoms other than H it is C–C at 3.36 Å.", "The formation energy is relative to N₂ molecules, H₂ molecules, solid Hg, graphite, orthorhombic S₈ and solid I₂.", "No moments survive from a start with parallel spins.", "The band gap is indirect, from a point near k = (0.45, 0, −0.33) to a point near k = (0.28, 0, −0.02). At their nearest, the two edges' k-points lie 0.19 Å⁻¹ apart. The least direct gap lies at a point near k = (0.36, 0.02, −0.01). Here k is in the reciprocal axes of the conventional cell."]}, "run_times": {"relaxation_and_ground_state": ["The learned potential PET-MAD, first guess at the structure, which DFT may not use (50 atoms): 17 s on 4 vCPUs (Intel Xeon).", "r²SCAN+rVV10 single point, 2 runs (50 atoms): 7 s (8 k-points) and 18 s (16 k-points, spin-polarised) on 16 vCPUs (AMD EPYC).", "r²SCAN+rVV10 relaxation, 2 runs (50 atoms): 31 s (60 k-points, 2 steps) and 34 s (16 k-points, 12 steps) on 16 vCPUs (AMD EPYC).", "r²SCAN+rVV10 single point with band energies, 4 runs (50 atoms, 18 k-points): from 19 s (bands at 19 k-points) to 35 s (bands at 52 k-points) on 16 vCPUs (AMD EPYC), summing to 1.7 min.", "r²SCAN+rVV10+SOC single point with band energies, 2 runs (50 atoms, 8 k-points): 29 s (bands at 13 k-points) and 38 s (with a search for the band edges over many further k-points) on 16 vCPUs (AMD EPYC).", "Together these used 71 vCPU-minutes."]}}